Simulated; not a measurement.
{"formula": "Rb3K5H8", "space_group": "R-3m", "property": "band gap", "method": {"name": "HSE06, without phonons or spin–orbit coupling, but for the values that name the coupling", "program": "dft", "known_error": "In our tests on 150 semiconductors to which it gave 1 to 4 eV, HSE06 missed the measured gap by 0.3 eV on average, and was up to about 1 eV too narrow in ionic ones."}, "values": {"band_gap_eV": 3.99, "gap_type": "direct", "valence_top_at": "Γ", "conduction_bottom_at": "Γ", "least_direct_gap_eV": 3.99, "band_gap_with_spin_orbit_eV": 3.99}, "structure": {"cell": {"a": 8.19, "c": 20.078}, "sites": [["Rb", "9d", 0.5, 0, 0.5], ["K", "3a", 0, 0, 0], ["K", "3b", 0, 0, 0.5], ["K", "9e", 0.5, 0, 0], ["H", "6c", 0, 0, 0.2544], ["H", "18h", 0.1639, 0.8361, 0.5861]], "relaxed_in": "r²SCAN", "starting_structure": "a calculated one from the Alexandria database"}, "ground_state": {"method": "r²SCAN", "program": "dft", "energy_above_hull_meV_per_atom": 5, "band_gap_eV": 3.38, "magnetic_order": "none"}, "notes_on_the_results": {"notes": ["Spin–orbit coupling doesn't change the gap in r²SCAN on this structure, and so is taken not to change HSE06's."]}, "run_times": {"this_property": ["HSE06 single point with band energies (16 atoms, 16 k-points, bands at 2 k-points): 12 s on 16 vCPUs (AMD EPYC).", "r²SCAN+SOC single point with band energies (16 atoms, 3×3×3 k-mesh, with a search for the band edges over many further k-points): 8 s on 16 vCPUs (AMD EPYC).", "Together these used 5.3 vCPU-minutes.", "Of these, the runs added for a study of the band edges with spin–orbit coupling (methods run: r²SCAN+SOC) used 2.1 vCPU-minutes.", "A calculation may also rest on runs that weren't added for it."]}}